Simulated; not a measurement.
{"formula": "C20H20N2O8", "space_group": "P-1", "property": "band gap", "method": {"name": "HSE06, without phonons or spin–orbit coupling, but for the values that name the coupling", "program": "dft", "known_error": "In our tests on crystals of molecules or rare-gas atoms, HSE06's gap was 2 to 4.6 eV narrower than our G₀W₀'s and 3.8 narrower than one measured band gap, though 0.3 above one edge of absorption."}, "notes": ["Coordinates of k are in the reciprocal axes of the conventional cell."], "structure": {"cell": {"a": 5.791, "b": 8.864, "c": 9.453, "alpha": 82.89, "beta": 73.85, "gamma": 78.42}, "sites": [["C", "2i", -0.0133, 0.0699, 0.4437], ["C", "2i", 0.0509, 0.3599, 0.1631], ["C", "2i", 0.1805, 0.1344, 0.891], ["C", "2i", 0.2321, 0.8136, 0.4939], ["C", "2i", 0.2443, 0.7358, 0.3714], ["C", "2i", 0.2879, 0.268, 0.0857], ["C", "2i", 0.3392, 0.1758, 0.9747], ["C", "2i", 0.3655, 0.3216, 0.5081], ["C", "2i", 0.4319, 0.7828, 0.5547], ["C", "2i", 0.451, 0.6321, 0.3134], ["H", "2i", -0.03, 0.0323, 0.3418], ["H", "2i", 0.0999, 0.7364, -0.0128], ["H", "2i", 0.0964, 0.7577, 0.3183], ["H", "2i", 0.1516, 0.1211, 0.4176], ["H", "2i", 0.1945, 0.4711, 0.6733], ["H", "2i", 0.2076, 0.3538, 0.4637], ["H", "2i", 0.4268, 0.8407, 0.6502], ["H", "2i", 0.4395, 0.2808, 0.1273], ["H", "2i", 0.4716, 0.8778, 0.066], ["H", "2i", 0.4722, 0.5663, 0.2203], ["O", "2i", 0.055, 0.8114, 0.0728], ["O", "2i", 0.0591, 0.4325, 0.268], ["O", "2i", 0.1433, 0.6366, 0.8749], ["O", "2i", 0.2741, 0.0521, 0.7877], ["N", "2i", 0.3596, 0.3931, 0.6262]], "relaxed_in": "r²SCAN+rVV10", "starting_structure": "a measured one from the Crystallography Open Database"}, "values": {"band_gap_eV": 4.57, "gap_type": "indirect", "valence_top_at": "zone-boundary point k = (0.5, 0.5, 0.5)", "conduction_bottom_at": "zone-boundary point k = (0.5, 0, 0)", "least_direct_gap_eV": 4.66, "least_direct_gap_at": "zone-boundary point k = (0.5, 0, 0)", "band_gap_with_spin_orbit_eV": 4.57}, "ground_state": {"method": "r²SCAN+rVV10", "program": "dft", "energy_above_hull_meV_per_atom": 203, "band_gap_eV": 3.33, "magnetic_order": "none"}, "notes_on_the_results": {"notes": ["Spin–orbit coupling doesn't change the gap in r²SCAN on this structure, and so is taken not to change HSE06's.", "The remaining notes are on the crystal's structure and ground state.", "Its volume ends 7% smaller and its cell's b ends 6% shorter than in the measured structure from which it began. The calculation leaves out thermal and zero-point expansion."]}, "run_times": {"this_property": ["HSE06 single point with band energies (50 atoms, 16 k-points, bands at 5 k-points): 32 s on 16 vCPUs (AMD EPYC).", "r²SCAN single point, 2 runs (50 atoms): 6 s (24 k-points) and 9 s (100 k-points) on 16 vCPUs (AMD EPYC).", "r²SCAN single point with band energies, 3 runs (50 atoms, 24 k-points): from 13 s (bands at 30 k-points) to 22 s (bands at 114 k-points) on 16 vCPUs (AMD EPYC), summing to 48 s.", "r²SCAN+SOC single point with band energies (50 atoms, 24 k-points, with a search for the band edges over many further k-points): 16 s on 16 vCPUs (AMD EPYC).", "Together these used 30 vCPU-minutes.", "Of these, the runs added for a study of the band edges with spin–orbit coupling (methods run: r²SCAN, r²SCAN+SOC) used 21 vCPU-minutes.", "A calculation may also rest on runs that weren't added for it."]}}